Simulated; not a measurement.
{"formula": "CsNaVCl6", "space_group": "C2", "property": "effective masses", "method": {"name": "r²SCAN+U+rVV10 without spin–orbit coupling or phonons, as the bare bands' conductivity masses, averaged over each edge's carriers at 300 K", "program": "The DFT code and BoltzTraP2 26.3.1"}, "notes": ["A carrier's mass is the harmonic mean over directions.", "The distance to the next band is the least at one k-point, among the states within 0.1 eV of the edge.", "A density-of-states mass is that of one band with both spins which would hold as many carriers.", "The moments are held in their order, which a real crystal may have lost at 300 K. Another order, even of nearly the same energy, can halve or double a heavy mass.", "These masses can depend strongly on the U, and with the same U two codes differed by a quarter in one of our tests. Real carriers in such a crystal may hop as small polarons, which are left out.", "Coordinates of k are in the reciprocal axes of the conventional cell.", "The remaining notes are on the crystal's structure and ground state.", "The crystal's structure is within 0.1 Å of space group P312.", "In our tests on five chlorides and bromides, the gap in r²SCAN with a U was up to 1.5 eV too narrow.", "r²SCAN+U+rVV10 can choose the wrong magnetic order, or give one to a crystal that really has none.", "A U can give moments to a compound with one d electron that really has none, as it does the metal SrVO₃, and VO₂, whose ions really pair.", "With a U, an order of the d orbitals can distort a crystal far more than it really does."], "caution": "Some of these results are doubtful; see the notes after them.", "structure": {"cell": {"a": 6.696, "b": 11.586, "c": 7.434, "beta": 90.1}, "sites": [["Cs", "2a", 0, 0, 0], ["Na", "2b", 0, 0.6679, 0.5], ["V", "2b", 0, 0.3337, 0.5], ["Cl", "4c", 0.1318, 0.4777, 0.6826], ["Cl", "4c", 0.1477, 0.1979, 0.6833], ["Cl", "4c", 0.2154, 0.8301, 0.681]], "relaxed_in": "r²SCAN+U+rVV10 (U = 1 eV on V)", "starting_structure": "a calculated one from the Alexandria database"}, "values": {"electron_mass_mₑ": 9.6, "electron_masses_by_direction_mₑ": {"at 2° from the normal to the bc plane": 5.9, "along b": 8.3, "at 2° from c": 43}, "electron_density_of_states_mass_mₑ": 6.0, "effective_density_of_conduction_states_at_300_K_per_cm3": 3.7e+20, "conduction_bottom_at": "Γ", "distance_to_the_next_conduction_band_of_its_spin_eV": 0.02, "distance_to_the_conduction_bottom_of_the_other_spin_eV": 0.8, "hole_mass_mₑ": 6.7, "hole_masses_by_direction_mₑ": {"at 15° from a": 4.8, "along b": 5.8, "at 15° from the normal to the ab plane": 14}, "hole_density_of_states_mass_mₑ": 3.4, "effective_density_of_valence_states_at_300_K_per_cm3": 1.6e+20, "valence_top_at": "zone-boundary point k = (0, 1, 0)", "distance_to_the_next_valence_band_of_its_spin_eV": 0.41, "distance_to_the_valence_top_of_the_other_spin_eV": 0.48}, "ground_state": {"method": "r²SCAN+U+rVV10", "program": "dft", "energy_above_hull_meV_per_atom": 76, "magnetic_order": "ferromagnetic", "kind_of_order_is_decided_in_this_method": false}, "notes_on_the_results": {"notes": ["The conduction band comes within 0.02 eV of its bottom at the zone-boundary point k = (0, 1, 0) too.", "The gap of these bands, 1.09 eV, is well under HSE06's, 2.46, but HSE06 can overstate the gaps of such compounds, so either may be the nearer.", "The remaining notes are on the crystal's structure and ground state.", "The crystal's relaxation began in space group P312 with 9 atoms in the primitive cell, and didn't keep that symmetry.", "The magnetic order is undecided, since the lowest states are too close to rank with confidence."], "on_the_method": {"known_error": "We have no test on magnets or on bands as narrow as its electrons' and holes', whose masses depend strongly on the functional and the U, and whose real carriers often hop as small polarons."}}, "run_times": {"this_property": ["r²SCAN+U+rVV10 single point with band energies, 4 runs (9 atoms, 192 k-points, spin-polarised): from 23 s (bands at 55 k-points) to 58 s (bands at 320 k-points) on 16 vCPUs (Intel Xeon), summing to 2.7 min.", "BoltzTraP2, band interpolation and Boltzmann transport (9 atoms, 5 bands, 256 irreducible k-points): 5 s on 4 vCPUs (Intel Xeon).", "Together these used 44 vCPU-minutes."]}}